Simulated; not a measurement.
{"formula": "C2H13B11KNO", "space_group": "C2/m", "property": "Bader charges", "method": {"name": "r²SCAN+rVV10, with Bader's analysis of the density", "program": "our DFT code", "known_error": "In our tests on over 100 crystals, our DFT code's and VASP's mean charges of an element differed by 0.01 e in the median, and by about 0.3 e at most, in perchlorates, where our DFT code's match a calculation with all the electrons."}, "notes": ["Sites are numbered by element in the order of the structure's list, and are given only where an element's atoms differ by 0.05 e or more.", "A Bader charge is not an oxidation state: in a salt it's usually smaller, and in an alloy it also counts how the atoms share the space.", "Our own script averages the atoms' charges, and gives any maximum of the density on a bond between two like atoms of a non-metal or metalloid to those atoms.", "The remaining notes are on the crystal's structure and ground state.", "The gap in r²SCAN+rVV10 is typically 20 to 30% too narrow, by our tests."], "structure": {"cell": {"a": 10.753, "b": 8.984, "c": 11.655, "beta": 102.14}, "sites": [["K", "4i", 0.2378, 0, 0.1537], ["B", "4i", 0.0609, 0, 0.7235], ["B", "4i", 0.1418, 0, 0.8728], ["B", "4i", 0.3801, 0, 0.8014], ["B", "8j", 0.1467, 0.16, 0.7853], ["B", "8j", 0.1547, 0.0995, 0.6425], ["B", "8j", 0.2062, 0.34, 0.2586], ["B", "8j", 0.2128, 0.4007, 0.1162], ["C", "4i", 0.2934, 0, 0.661], ["C", "4i", 0.3087, 0, 0.4562], ["O", "4i", 0.3674, 0, 0.3756], ["N", "4i", 0.3639, 0, 0.5699], ["H", "4i", 0.0519, 0, 0.3051], ["H", "4i", 0.0822, 0, 0.9486], ["H", "4i", 0.2045, 0, 0.4382], ["H", "4i", 0.4621, 0, 0.5935], ["H", "4i", 0.4924, 0, 0.8155], ["H", "8j", 0.0932, 0.2723, 0.7991], ["H", "8j", 0.1198, 0.1653, 0.5533], ["H", "8j", 0.1491, 0.2365, 0.2847], ["H", "8j", 0.1629, 0.3303, 0.032]], "relaxed_in": "r²SCAN+rVV10", "starting_structure": "a measured one from the Crystallography Open Database"}, "values": {"mean_charges_e": {"K": 0.89, "B": 0.7, "C": 0.09, "O": -1.26, "N": -1.32, "H": -0.48}, "charges_of_unlike_sites_e": {"B1": 0.58, "B2": 0.51, "B3": 0.87, "B4": 0.59, "B5": 0.88, "B6": 0.84, "B7": 0.57, "C1": -1.34, "C2": 1.53, "H1": -0.63, "H2": -0.65, "H3": 0.09, "H4": 0.52, "H5": -0.62, "H6": -0.62, "H7": -0.6, "H8": -0.61, "H9": -0.62}, "mean_basin_volumes_Å3": {"K": 21.0, "B": 6.2, "C": 7.9, "O": 17.2, "N": 14.5, "H": 10.2}}, "ground_state": {"method": "r²SCAN+rVV10", "program": "our DFT code", "energy_above_hull_meV_per_atom": 202, "magnetic_order": "none"}, "notes_on_the_results": {"notes": ["The basins leave out 2% of the cell, where the density is under 0.001 electrons per bohr³."]}, "run_times": {"this_property": ["Our DFT code, r²SCAN+rVV10 single point with Bader charges (58 atoms, 96 k-points): 39 s on 16 vCPUs (AMD EPYC)."]}}